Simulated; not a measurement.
{"material": "amorphous C₅₁Si₄₉ at 2.469 g/cm³", "family": "covalent amorphous films", "design": {"base": "Si", "second": "C", "second_percent": 51, "third": null, "third_percent": 0, "fourth": null, "fourth_percent": 0, "packing": 95}, "nominal_atomic_percent": {"C": 51.0, "Si": 49.0}, "method": "One cell of this glass, which learned potentials quenched from the melt and DFT then relaxed. One cell's values scatter about the glass's. Springs hindered gas molecules from forming while it was hot, and where there is Si they also hinder any O from bonding to C or H. The density is an input. So fast a quench leaves far more dangling bonds than a real film has, and the composition may really crystallise or unmix. VASP then calculated the cells in r²SCAN+rVV10 at one k-point, without spin. A cell counts as relaxed if no force is over 0.15 eV/Å. A learned potential proposes how the ions follow a strain or a field, and directions in which it slides are pinned. That can leave one cell's modulus a fifth too high. The moduli are Voigt's averages, an upper bound. Neighbours are counted within 0.4 Å of the sum of their covalent radii but not across four-membered rings, and their means are over the atoms other than hydrogen. The mean bond length averages each kind of bond's median, and leaves out bonds to hydrogen. The formation energy is from the elements' crystals and molecules, whose runs had their own cutoff and k-meshes, with no correction. The electrons' responses are plain r²SCAN's. The spectrum is of independent electrons on a finer mesh, with the empty bands raised by HSE06's shift. The index is at 633 nm, from ε∞ in a finite field, with that spectrum's dispersion. A defect's absorption can pull a cell's index below √ε∞.", "check_against_measurements": {"summary": "Against measurements on deposited films, at their measured densities, this method's mean error, and its root-mean-square error in a change, were: Young's modulus 15% high and 31% (9 cases, and 4 with no value); index 31% high and 76% (10 cases, and 7 with no value); dielectric constant κ 4% low and 23% (13 cases, and 1 with no value). Over amorphous materials of all sorts, they were 1% high and 2% for 50 bond lengths, and 1% high and 13% for 53 coordination numbers. The index did no better than predicting no change. No formation energy or thermal conductivity was compared.", "properties": {"Young's modulus": {"bar": "missed, with an error in a change of 31%, against a bar of 22% and 143% for predicting no change", "least_change_taken_as_resolved": "37%"}, "dielectric constant κ": {"bar": "missed, with an error in a change of 23%, against a bar of 15% and 40% for predicting no change", "least_change_taken_as_resolved": "27%"}, "mean bond length": {"bar": "missed, with an error in a change of 2.7% among films, against a bar of 2% and 22% for predicting no change", "least_change_taken_as_resolved": "4%"}, "mean coordination number": {"bar": "missed, with an error in a change of 13% (15% among films), against a bar of 10% and 69% for predicting no change", "least_change_taken_as_resolved": "17%"}}, "failed": {"refractive index": "an error in a change of 76%, against a bar of 3.5% and 18% for predicting no change"}}, "atoms_in_the_cell": {"C": 51, "Si": 49}, "density_g_per_cm3": 2.469, "youngs_modulus_gpa": 220.449, "mean_coordination": 3.78, "mean_bond_length_angstrom": 1.928, "formation_energy_ev_per_atom": 0.266, "pressure_gpa": -13.047, "static_dielectric_constant": 11.975, "refractive_index": 2.808, "bulk_modulus_gpa": 96.826, "shear_modulus_gpa": 98.367, "electronic_dielectric_constant": 7.054, "hse06_gap_between_levels_at_gamma_ev": 1.609, "failures": [], "structure_from_the_learned_potential": {"cubic_cell_side_angstrom": 11.018, "positions_angstrom": {"C": [[1.545, 7.94, 5.704], [0.619, 10.823, 6.562], [4.721, 7.405, 6.05], [8.683, 8.642, 9.889], [0.098, 5.214, 6.103], [10.071, 7.834, 7.068], [6.889, 7.308, 7.38], [8.368, 0.291, 8.125], [1.936, 0.707, 6.0], [8.018, 3.643, 0.769], [5.24, 0.366, 7.251], [0.519, 0.802, 11.016], [2.145, 3.603, 9.636], [4.725, 7.232, 0.674], [10.157, 9.468, 4.146], [7.795, 8.294, 1.968], [2.733, 8.846, 10.816], [10.993, 2.447, 7.728], [5.855, 4.678, 5.688], [6.256, 2.082, 2.278], [3.42, 1.695, 0.806], [4.402, 1.872, 4.781], [9.474, 1.189, 2.6], [10.686, 9.391, 1.156], [2.286, 8.242, 2.761], [7.029, 10.614, 3.879], [9.069, 1.412, 5.369], [4.567, 5.478, 8.604], [6.717, 5.431, 2.516], [7.006, 6.277, 10.45], [3.157, 9.344, 7.872], [8.539, 4.744, 7.021], [4.873, 4.205, 0.29], [0.647, 9.264, 9.152], [1.732, 6.391, 8.495], [5.006, 10.168, 1.677], [0.937, 2.812, 4.523], [6.071, 8.153, 6.334], [5.956, 9.399, 9.656], [8.064, 0.157, 0.514], [10.212, 5.015, 9.417], [9.299, 4.082, 3.653], [7.552, 1.912, 5.601], [2.761, 3.903, 6.489], [9.399, 6.122, 1.004], [5.704, 7.504, 4.89], [4.076, 9.897, 4.892], [1.922, 0.007, 2.824], [10.856, 6.716, 3.396], [1.451, 6.158, 0.576], [8.41, 6.649, 4.798]], "Si": [[8.499, 4.799, 2.186], [2.059, 1.33, 4.211], [4.861, 10.004, 8.294], [9.171, 8.096, 0.703], [1.094, 1.9, 9.269], [3.467, 3.27, 10.921], [9.945, 0.179, 1.043], [7.801, 10.391, 9.773], [8.952, 0.011, 4.059], [8.729, 5.129, 10.577], [6.981, 0.834, 7.107], [3.923, 0.458, 5.917], [0.053, 6.181, 1.649], [5.209, 5.685, 10.301], [0.929, 5.37, 9.958], [1.381, 2.483, 6.408], [1.909, 0.89, 1.175], [5.896, 9.374, 4.879], [1.572, 7.017, 4.065], [6.645, 6.001, 4.313], [7.074, 7.771, 9.273], [3.27, 8.595, 6.104], [7.466, 3.764, 6.057], [9.913, 5.495, 4.593], [10.058, 2.483, 3.95], [10.164, 4.265, 7.708], [1.564, 4.613, 5.08], [6.261, 1.441, 4.105], [6.957, 9.988, 2.04], [4.365, 3.523, 5.608], [2.917, 4.824, 8.24], [9.936, 0.965, 7.053], [7.997, 1.859, 1.405], [0.667, 6.756, 6.962], [9.192, 7.871, 3.596], [4.889, 1.031, 1.547], [6.518, 6.863, 1.292], [6.199, 3.87, 1.473], [3.442, 9.758, 3.103], [10.066, 8.574, 8.711], [2.774, 7.391, 1.053], [0.988, 9.775, 10.864], [4.644, 9.028, 0.125], [0.042, 9.135, 5.812], [1.593, 10.595, 8.131], [0.641, 9.473, 2.78], [2.252, 8.165, 9.074], [8.499, 6.66, 6.663], [5.445, 6.024, 7.154]]}}, "structure_relaxed_by_dft": {"cubic_cell_side_angstrom": 11.018, "positions_angstrom": {"C": [[1.543, 7.95, 5.708], [0.621, 10.829, 6.565], [4.719, 7.408, 6.059], [8.697, 8.643, 9.891], [0.095, 5.21, 6.107], [10.063, 7.839, 7.061], [6.888, 7.305, 7.4], [8.37, 0.286, 8.118], [1.951, 0.71, 6.006], [7.999, 3.641, 0.776], [5.242, 0.388, 7.258], [0.528, 0.781, 11.003], [2.14, 3.605, 9.636], [4.73, 7.234, 0.666], [10.155, 9.469, 4.142], [7.817, 8.293, 1.985], [2.725, 8.858, 10.817], [11.0, 2.457, 7.73], [5.856, 4.681, 5.685], [6.25, 2.076, 2.283], [3.419, 1.692, 0.799], [4.398, 1.868, 4.756], [9.47, 1.188, 2.598], [10.682, 9.38, 1.146], [2.279, 8.245, 2.761], [7.024, 10.616, 3.889], [9.078, 1.417, 5.373], [4.597, 5.449, 8.606], [6.695, 5.428, 2.531], [7.015, 6.276, 10.47], [3.174, 9.344, 7.865], [8.547, 4.757, 7.021], [4.87, 4.212, 0.294], [0.645, 9.254, 9.134], [1.74, 6.384, 8.5], [5.009, 10.169, 1.678], [0.937, 2.819, 4.516], [6.066, 8.178, 6.377], [5.969, 9.398, 9.648], [8.053, 0.138, 0.535], [10.204, 5.025, 9.416], [9.277, 4.084, 3.661], [7.557, 1.929, 5.59], [2.764, 3.904, 6.481], [9.393, 6.124, 1.009], [5.696, 7.502, 4.91], [4.06, 9.899, 4.888], [1.909, 0.0, 2.829], [10.839, 6.721, 3.393], [1.448, 6.142, 0.597], [8.397, 6.661, 4.801]], "Si": [[8.477, 4.807, 2.186], [2.075, 1.339, 4.203], [4.9, 9.963, 8.244], [9.179, 8.096, 0.696], [1.117, 1.915, 9.265], [3.479, 3.268, 10.9], [9.943, 0.164, 1.046], [7.799, 10.391, 9.781], [8.951, 0.012, 4.066], [8.723, 5.132, 10.575], [6.983, 0.855, 7.105], [3.927, 0.46, 5.923], [0.049, 6.147, 1.662], [5.206, 5.704, 10.31], [0.926, 5.358, 9.966], [1.382, 2.482, 6.408], [1.911, 0.89, 1.181], [5.888, 9.365, 4.887], [1.556, 7.029, 4.068], [6.638, 5.999, 4.324], [7.077, 7.768, 9.293], [3.266, 8.6, 6.096], [7.491, 3.788, 6.016], [9.898, 5.494, 4.604], [10.057, 2.488, 3.948], [10.177, 4.271, 7.702], [1.558, 4.621, 5.07], [6.254, 1.441, 4.109], [6.969, 9.991, 2.049], [4.371, 3.519, 5.591], [2.932, 4.837, 8.233], [9.943, 0.968, 7.059], [7.99, 1.859, 1.423], [0.668, 6.762, 6.962], [9.183, 7.871, 3.589], [4.882, 1.024, 1.557], [6.53, 6.866, 1.3], [6.187, 3.872, 1.489], [3.438, 9.759, 3.102], [10.063, 8.576, 8.702], [2.776, 7.394, 1.055], [0.975, 9.77, 10.843], [4.642, 9.033, 0.113], [0.042, 9.138, 5.815], [1.615, 10.573, 8.116], [0.627, 9.456, 2.78], [2.255, 8.159, 9.069], [8.501, 6.674, 6.669], [5.46, 6.006, 7.152]]}}, "run_times": ["melt and quenches on learned NEPs in LAMMPS, and an anneal on PET-MAD-S 1.6, 6 runs (100 atoms): 5,968 to 7,676 s each on 4 vCPUs (AMD EPYC).", "r²SCAN+rVV10 relaxation in VASP, 6 runs (100 atoms): 352 to 1,528 s each on 16 vCPUs (AMD EPYC).", "r²SCAN response to a field in VASP, 3 runs (100 atoms): 1,554 to 2,229 s each on 16 vCPUs (AMD EPYC).", "r²SCAN+rVV10 force constants in VASP, 3 runs (100 atoms): 503 to 793 s each on 16 vCPUs (AMD EPYC).", "r²SCAN+rVV10 elastic constants in VASP, 6 runs (100 atoms): 800 to 1,057 s each on 16 vCPUs (AMD EPYC).", "HSE06 levels in VASP, 4 runs (100 atoms): 94 to 524 s each on 16 vCPUs (AMD EPYC).", "r²SCAN optical spectrum in VASP, 4 runs (100 atoms): 277 to 421 s each on 16 vCPUs (AMD EPYC, Intel Xeon).", "r²SCAN response to a field in VASP, with no result: 77 s on 16 vCPUs (Intel Xeon)."]}